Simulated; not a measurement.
{"formula": "SmTbN2", "space_group": "R-3m", "property": "refractive index and optical absorption", "method": {"name": "r²SCAN by independent particles, moved to HSE06's gap, without excitons, local fields, phonons or spin–orbit coupling", "program": "our DFT code", "known_error": "We have no test with 4f electrons held in the core, and in our tests on 54 other crystals with direct gaps over 1.2 eV, it missed the refractive index measured below the gap by 3% on average."}, "notes": ["The onsets share the error of HSE06's gap. In our tests on six semiconductors with 4f electrons in the core, HSE06's gap was narrower than the measured one, mostly an edge of absorption, by 0.35 eV on average and by up to 0.6.", "Coordinates of k are in the reciprocal axes of the conventional cell.", "The remaining notes are on the crystal's structure and ground state.", "Sm and Tb are calculated as trivalent, with their 4f electrons held in the core, so those moments and levels are left out. Their PAW files are pslibrary's, regenerated with an added f projector that was set by agreement with VASP.", "Sm's empty 4f level may really lie below the conduction band, and narrow the gap."], "caution": "Some of these results are doubtful; see the notes after them.", "structure": {"cell": {"a": 3.528, "c": 17.293}, "sites": [["Sm", "3a", 0, 0, 0], ["Tb", "3b", 0, 0, 0.5], ["N", "6c", 0, 0, 0.2482]], "relaxed_in": "r²SCAN", "starting_structure": "a calculated one from the Alexandria database"}, "values": {"refractive_index_at_long_wavelengths": 3.36, "electronic_permittivity": 11.3, "refractive_index_at_589_nm": 2.81, "refractive_index_at_589_nm_by_polarisation": {"across c": 2.81, "along c": 2.8}, "birefringence_at_long_wavelengths": 0.011, "birefringence_at_589_nm": 0.006, "abbe_number": null, "onset_of_direct_absorption_at_1_per_μm_eV": 1.01, "onset_above_band_gap_eV": 0.3, "onset_of_direct_absorption_at_10_per_μm_eV": 1.06, "direct_absorption_at_589_nm_per_μm": 23, "efficiency_of_an_ideal_solar_cell_0.5_μm_thick_by_direct_absorption_percent": 18.8}, "ground_state": {"method": "r²SCAN", "program": "our DFT code", "energy_above_hull_meV_per_atom": 6, "magnetic_order_without_4f_moments": "none"}, "notes_on_the_results": {"notes": ["Every transition is moved up by 0.52 eV, which makes the least direct gap 1.01 eV, as in HSE06. The band gap in HSE06 is 0.71 eV, and without phonons nothing is absorbed between the two.", "The transition across r²SCAN's least direct gap, at the zone-boundary point k = (0, 0.5, 1), is allowed: its Kane energy 2|p|²/m is 2.97 eV, as a mean over polarisations. That is summed over the 2 transitions within about 0.03 eV of the lowest.", "Up to 8 eV, the mean ε₂, smoothed by 0.1 eV, has a peak of 8.3 at 1.3 eV.", "Light of 589 nm lies above the direct gap, so the index there is the real part of a complex one, which we haven't tested and which can change fast with the wavelength. The mean index doesn't rise from 656 nm to 486, where it is 2.92 and 2.66, so it has no Abbe number.", "Sunlight (AM1.5G) offers 60.3 mA/cm² above the band gap of 0.71 eV, of which a film 500 nm thick on a mirror, with no reflection at its front, absorbs 47.9 by direct transitions. With only the radiative loss of a perfect absorber with that gap, a film's efficiency would be 18.8%. That is as uncertain as the absorption near the edge.", "The shift exceeds the gap that it corrects, so the strength of the absorption near the edge is uncertain. The 4f electrons of Sm and Tb are held in the core, so every transition from or to them is missing, and the real crystal can absorb light below these onsets.", "The remaining notes are on the crystal's structure and ground state.", "In r²SCAN, a gap as narrow as this crystal's is often half the real one, or less."]}, "run_times": {"this_property": ["Our DFT code, HSE06 single point (4 atoms, 256 k-points): 16 s on 16 vCPUs (Intel Xeon).", "Our DFT code, r²SCAN single point with independent-particle optics (4 atoms, 500 k-points, 40 bands, k·p interpolation between the k-points): 33 s on 4 vCPUs (Intel Xeon).", "Our DFT code, r²SCAN single point with independent-particle optics (4 atoms, 500 k-points, 1 k-point for the optics, 16 empty bands): 11 s on 4 vCPUs (Intel Xeon).", "Together these used 7.2 vCPU-minutes."]}}